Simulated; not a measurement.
{"compound": "Ti(C11H19N2)3(C2H2N3)", "formula": "C35H59N9Ti", "g_per_mol": 653.8, "ligands_with_charges_guessed_from_their_bond_lengths": {"C11H19N2": "CC(C)(C)c1cc(C(C)(C)C)[n-]n1, bound by 2 N", "C2H2N3": "c1nc[n-]n1, bound by 1 N"}, "crystal": "The start is a measured structure (at 273 K, Carlos Yélamos et al., 2001, doi:10.1021/ic0109389; COD 4320679). As it's used here, it's in P2_1/c and is made of molecules, with 4 C35H59N9Ti in a primitive cell.", "method": "Plane-wave PAW DFT in VASP 6.6.1, at 520 eV, without spin–orbit coupling. rev-vdW-DF2 relaxed the crystal, with its cell and in its starting symmetry unless a mode at Γ proved clearly unstable, and the free molecule. r²SCAN-D4, r²SCAN+rVV10 and, in all but the dearest crystals, PBE0-D4 are single points on those structures. The compound is taken to stay this crystal and to evaporate whole: melting, other crystal forms, the loss of a ligand and decomposition weren't calculated, so a value doesn't show that it can be sublimed. Each molecule is in a cube that keeps it over 9 Å from its images, with a dipole correction. The crystal's k-mesh is 2×1×1 for its energies, in a primitive cell of 10.4×19.2×19.1 Å, and repeats over at least 10.5 Å for its relaxation. PBE0's exact exchange is cut off at 7 Å in both phases. No larger or smaller molecule was tried in the vapour. Its vibrations weren't calculated, so it has no vapour pressure, and the crystal's stability is untested.", "known_errors": ["In a check against measurements, rev-vdW-DF2 met our marks for enthalpies and temperatures, but missed our mark for changes between like compounds. They're mostly halides, carbonyls, cyclopentadienyls and β-diketonates, with no amide or alkoxide. Some vibrations, single points and gases' shapes were redone after its first scores.", "On 69 measured crystals the enthalpy's mean error was 13% in rev-vdW-DF2, 13% in r²SCAN-D4, 19% in r²SCAN+rVV10 and 11% in PBE0-D4, with biases of +8%, +3%, +17% and +3%. Part of that is the measurements', as two of one compound differ by 13% on average, in the 39 that have several. In rev-vdW-DF2 the change between 92 like pairs was off by 14 kJ/mol (81% of its mean size), with the right sign in 40 of the 53 changes of 10 kJ/mol or more.", "On 29, the kelvins at which a measured pressure is reached were off by 8%, 12%, 8% and 12%, in that order of methods, and the pressures by a mean 1.0, 1.6, 1.0 and 1.7 powers of ten. For the 16 metal-organics, hypothetical packings included, log10 of the calculated pressure over the measured one averaged +1.2, +1.9, +0.1 and +2.4, and 9 M(acac)3's entropies of sublimation were 12 to 20% too high, which r²SCAN+rVV10's high enthalpies offset.", "Hypothetical packings were off by 24% in 25 enthalpies and 15% in 6 temperatures, in rev-vdW-DF2. The worst temperature, ZrBr4's, was off by -44%.", "A second DFT program, our DFT code, repeated 44 early crystals' static energies on the same structures. It differed by a mean 1.5% in r²SCAN+rVV10, but was always lower in rev-vdW-DF2: by 4 to 7% for compounds with carbon, and by up to 18% for halides.", "In small crystals, 680 eV (six tested) or finer grids (five) moved the static energies by 0.6% at most. Another 3 Å on the least vacuum and the mesh's least repeat (eleven) moved them by up to 0.3%, or 2% in SbI3. A larger cell for the vibrations moved six crystals' entropies by up to 1.6%, and their lowest optical modes by up to 7%, but in 39 whose first cell had forces of over 0.04 eV/Å it moved the entropy by up to 6%, and in 17 of those a low mode by 10 to 58%. ", "For a random 30 early molecules of over 35 atoms, a longer search of the gas's shapes, from another seed, gained at most 0.6 kJ/mol (0.3% of the static energy). "], "spin": {"net_unpaired_electrons": "0", "about": "No other spin of the crystal's own molecule was calculated."}, "sublimation": [{"change": "Ti(C11H19N2)3(C2H2N3), crystal → Ti(C11H19N2)3(C2H2N3), gas", "static_energy_kJ_per_mol": {"rev-vdW-DF2": 181.9, "r²SCAN-D4": 158.0, "r²SCAN+rVV10": 186.3, "PBE0-D4": 152.6, "range": "33.7 kJ/mol, 20% of their mean size"}, "enthalpy_at_298_K_kJ_per_mol_guessed_as_2RT_less": {"rev-vdW-DF2": 177.0, "r²SCAN-D4": 153.0, "r²SCAN+rVV10": 181.4, "PBE0-D4": 147.7, "range": "33.7 kJ/mol, 20% of their mean size"}}], "parts_of_the_first_static_energy_kJ_per_mol": {"parting_the_rigid_molecules_in_rev-vdW-DF2": 189.9, "their_relaxing_in_the_gas_in_rev-vdW-DF2": -7.9, "the_D4_term_of_r²SCAN-D4": 114.5, "the_D4_term_of_PBE0-D4": 173.6}, "in_rev-vdW-DF2": {"mean_bonds_Å": {"measured": {"Ti–N": 2.024}, "relaxed_crystal": {"Ti–N": 2.035}, "gas": {"Ti–N": 2.035}}, "crystal": {"density_g_per_cm3": 1.15, "short_contacts_between_molecules_Å": {"N···H": 2.38, "H···H": 2.16, "C···H": 2.77}, "space_group": "P2_1/c", "hall_symbol": "-P 2ybc", "cell_Å_and_degrees": [10.406, 19.067, 19.199, 90.0, 97.404, 90.0], "fractional_sites": "Ti 0.2117 0.1423 0.7441; N 0.2567 0.3206 0.6170; N 0.3713 0.2246 0.6578; N 0.2492 0.2213 0.6772; N 0.3642 0.1769 0.8114; N 0.3698 0.1052 0.8055; N 0.0244 0.1777 0.7403; N 0.0806 0.1660 0.8083; N 0.1364 0.0439 0.7159; N 0.2034 0.0717 0.6657; C 0.3706 0.2845 0.6220; C 0.5352 0.1396 0.8825; C 0.8673 0.1655 0.8080; C 0.1223 0.9699 0.6256; C 0.1839 0.2791 0.6519; C 0.4633 0.1993 0.8575; C 0.4733 0.0812 0.8483; C 0.8949 0.1771 0.7388; C 0.9875 0.1580 0.8503; C 0.0854 0.9821 0.6929; C 0.1966 0.0278 0.6102; C 0.3694 0.3198 0.8444; C 0.5118 0.2849 0.9551; C 0.6073 0.3011 0.8423; C 0.4166 0.9682 0.9006; C 0.6485 0.9955 0.8856; C 0.4858 0.9708 0.7798; C 0.8720 0.1580 0.6096; C 0.6774 0.1481 0.6745; C 0.7766 0.2655 0.6580; C 0.1603 0.1201 0.9460; C 0.0156 0.2229 0.9623; C 0.9263 0.1004 0.9588; C 0.9915 0.8636 0.7050; C 0.0466 0.9407 0.8120; C 0.8600 0.9712 0.7217; C 0.2061 0.1128 0.5130; C 0.4089 0.0534 0.5708; C 0.2405 0.9844 0.4937; C 0.4872 0.2759 0.8748; C 0.5065 0.0042 0.8535; C 0.8057 0.1869 0.6709; C 0.0223 0.1495 0.9287; C 0.9973 0.9392 0.7330; C 0.2629 0.0443 0.5469; H 0.4550 0.3024 0.5988; H 0.6218 0.1388 0.9207; H 0.7716 0.1609 0.8246; H 0.0974 0.9246 0.5922; H 0.0842 0.2890 0.6601; H 0.3859 0.3755 0.8584; H 0.2806 0.3022 0.8649; H 0.3527 0.3159 0.7867; H 0.5324 0.3403 0.9686; H 0.5960 0.2536 0.9781; H 0.4270 0.2685 0.9801; H 0.6950 0.2721 0.8641; H 0.6245 0.3574 0.8531; H 0.5927 0.2935 0.7849; H 0.4403 0.9119 0.9063; H 0.3145 0.9733 0.8776; H 0.4273 0.9920 0.9532; H 0.6763 0.9398 0.8879; H 0.7135 0.0232 0.8537; H 0.6653 0.0168 0.9394; H 0.5121 0.9147 0.7835; H 0.5470 0.9966 0.7445; H 0.3840 0.9752 0.7559; H 0.8065 0.1636 0.5600; H 0.8962 0.1021 0.6175; H 0.9623 0.1864 0.6042; H 0.6131 0.1556 0.6249; H 0.6251 0.1684 0.7166; H 0.6932 0.0914 0.6826; H 0.7105 0.2721 0.6086; H 0.8658 0.2951 0.6532; H 0.7301 0.2887 0.7010; H 0.1853 0.1158 0.0033; H 0.2322 0.1549 0.9262; H 0.1684 0.0680 0.9221; H 0.0417 0.2194 0.0196; H 0.0840 0.2592 0.9416; H 0.9173 0.2453 0.9511; H 0.9530 0.0953 0.0161; H 0.9267 0.0476 0.9354; H 0.8266 0.1209 0.9494; H 0.0882 0.8390 0.7108; H 0.9276 0.8314 0.7334; H 0.9517 0.8621 0.6490; H 0.0539 0.9952 0.8314; H 0.1430 0.9163 0.8229; H 0.9787 0.9125 0.8416; H 0.7938 0.9399 0.7497; H 0.8215 0.9723 0.6654; H 0.8616 0.0253 0.7421; H 0.2236 0.1572 0.5496; H 0.1006 0.1077 0.4977; H 0.2514 0.1247 0.4655; H 0.4601 0.0646 0.5252; H 0.4506 0.0052 0.5963; H 0.4261 0.0970 0.6084; H 0.1366 0.9778 0.4748; H 0.2781 0.9343 0.5166; H 0.2910 0.9955 0.4478"}, "gas": {"Ti(C11H19N2)3(C2H2N3)": {"search": "The learned potential OrbMol-v2 relaxed 40 shaken starts, with any groups turned, and no other isomer tried. DFT relaxed the shape that it has in the crystal's start, and the potential's lowest. The second ended lower, by 1.9 kJ/mol.", "ligand_atoms_at_bonding_distance": "Ti has 7 N", "dipole_D": 6.06, "structure_Å": "Ti -0.406 0.047 0.208; N -4.108 1.838 1.295; N -2.205 1.089 2.283; N -2.117 0.906 0.926; N -1.070 0.349 -1.706; N -0.731 -0.968 -1.506; N 0.664 1.708 0.620; N 1.332 1.016 -0.349; N 0.617 -1.263 1.370; N -0.723 -1.521 1.439; C -3.403 1.648 2.446; C -0.905 -0.633 -3.692; C 2.441 2.902 0.043; C 0.314 -2.968 2.757; C -3.269 1.366 0.374; C -1.161 0.584 -3.024; C -0.616 -1.583 -2.699; C 1.317 2.864 0.879; C 2.412 1.713 -0.726; C 1.275 -2.130 2.166; C -0.944 -2.549 2.271; C -1.094 3.033 -2.542; C -0.655 2.179 -4.863; C -2.973 2.050 -3.904; C -1.603 -3.831 -3.030; C 0.388 -3.548 -1.524; C 0.651 -3.282 -4.009; C 0.657 3.127 3.260; C 1.777 5.020 2.038; C -0.577 4.366 1.447; C 2.796 -0.006 -2.498; C 3.558 2.360 -2.834; C 4.722 0.896 -1.152; C 3.205 -0.620 2.582; C 3.227 -2.974 3.469; C 3.426 -2.565 1.000; C -2.773 -2.344 3.922; C -3.312 -2.636 1.485; C -2.335 -4.552 2.787; C -1.468 1.957 -3.576; C -0.288 -3.053 -2.812; C 0.802 3.844 1.903; C 3.363 1.237 -1.798; C 2.777 -2.076 2.310; C -2.336 -3.025 2.607; H -3.778 1.924 3.430; H -0.901 -0.795 -4.767; H 3.181 3.695 -0.015; H 0.500 -3.768 3.469; H -3.461 1.322 -0.695; H -1.300 4.033 -2.957; H -0.025 2.979 -2.280; H -1.673 2.923 -1.613; H -0.852 3.187 -5.261; H -0.923 1.451 -5.644; H 0.426 2.091 -4.668; H -3.585 1.909 -3.000; H -3.265 1.283 -4.637; H -3.210 3.040 -4.325; H -1.397 -4.911 -3.114; H -2.110 -3.502 -3.950; H -2.292 -3.675 -2.185; H 0.622 -4.621 -1.616; H 1.328 -3.006 -1.335; H -0.263 -3.410 -0.647; H 1.591 -2.723 -3.884; H 0.185 -2.965 -4.955; H 0.894 -4.353 -4.096; H 0.289 3.835 4.021; H 1.629 2.732 3.597; H -0.057 2.293 3.189; H 1.400 5.733 2.788; H 1.890 5.562 1.085; H 2.773 4.680 2.364; H -0.972 5.083 2.184; H -1.297 3.540 1.352; H -0.500 4.877 0.474; H 3.499 -0.351 -3.274; H 1.828 0.210 -2.977; H 2.639 -0.831 -1.785; H 4.248 2.029 -3.627; H 2.599 2.634 -3.301; H 3.982 3.265 -2.371; H 5.437 0.564 -1.922; H 4.613 0.090 -0.410; H 5.148 1.773 -0.641; H 2.748 -0.244 3.511; H 4.301 -0.561 2.684; H 2.896 0.044 1.760; H 2.957 -4.027 3.291; H 2.772 -2.655 4.420; H 4.321 -2.921 3.580; H 4.525 -2.524 1.079; H 3.116 -1.932 0.155; H 3.133 -3.603 0.778; H -2.100 -2.620 4.750; H -3.796 -2.656 4.189; H -2.754 -1.249 3.811; H -3.008 -3.080 0.523; H -3.359 -1.544 1.359; H -4.323 -2.997 1.729; H -1.665 -4.863 3.604; H -2.011 -5.060 1.865; H -3.350 -4.901 3.035"}}}, "run_times": ["r²SCAN single point on a molecule, to choose its spin, in VASP (104 atoms): 128 s on 32 vCPUs (AMD EPYC).", "rev-vdW-DF2 relaxation of a crystal and its cell in VASP (416 atoms): 9,040 s on 32 vCPUs (AMD EPYC).", "single points on a crystal, up to r²SCAN+rVV10, in VASP (416 atoms): 1,989 s on 32 vCPUs (AMD EPYC).", "single points on a crystal, up to PBE0, in VASP (416 atoms): 10,812 s on 32 vCPUs (Intel Xeon).", "rev-vdW-DF2 single point on a molecule in its crystal's shape, in VASP (104 atoms): 346 s on 32 vCPUs (AMD EPYC).", "a search of a molecule's shapes, with the learned potential OrbMol-v2 (104 atoms): 1,212 s on 8 vCPUs (AMD EPYC).", "rev-vdW-DF2 relaxation of a molecule in VASP, 2 runs (104 atoms): 2,683 to 4,009 s each on 32 vCPUs (AMD EPYC, Intel Xeon).", "single points on a molecule, up to r²SCAN+rVV10, in VASP (104 atoms): 848 s on 32 vCPUs (AMD EPYC).", "single points on a molecule, up to PBE0, in VASP (104 atoms): 1,090 s on 32 vCPUs (AMD EPYC)."]}